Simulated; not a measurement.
{"formula": "IrPd4In5", "space_group": "P4/mmm", "property": "Mössbauer parameters", "of": {"nucleus": "193Ir"}, "method": {"name": "r²SCAN", "program": "dft", "known_error": "These runs use's own PAW data, which differ from the ground state's."}, "notes": ["Spin–orbit coupling is left out, which can move the gradients at and beside Ir and In. In our tests it moved some heavy elements' by next to nothing, and Bi's in Bi₂Se₃ by over half."], "caution": "Some of these results are doubtful; see the notes after them.", "values": {"sites": {"Ir": {"isomer_shift_mm_per_s": -1.43, "quadrupole_splitting_mm_per_s": 0.05}}}, "structure": {"cell": {"a": 3.178, "c": 17.104}, "sites": [["Ir", "1a", 0, 0, 0], ["Pd", "2g", 0, 0, 0.1995], ["Pd", "2g", 0, 0, 0.4002], ["In", "1d", 0.5, 0.5, 0.5], ["In", "2h", 0.5, 0.5, 0.0991], ["In", "2h", 0.5, 0.5, 0.3001]], "relaxed_in": "r²SCAN", "starting_structure": "a calculated one from the Alexandria database"}, "ground_state": {"method": "r²SCAN", "program": "dft", "energy_above_hull_meV_per_atom": 31, "magnetic_order": "none"}, "notes_on_the_results": {"notes": ["The parameters are for atoms at rest. Velocities are for the γ ray of 73 keV. The splitting has the sign of eQVzz, for the ground level's tabulated quadrupole moment Q of +751 mb (Stone, IAEA, INDC(NDS)-0833, 2021).", "At Ir, a coarser mesh of k-points changes the quadrupole splitting by 0.03 mm/s.", "So its gradient, in 10²¹ V/m², isn't given as a value: Vzz = +0.31 along c and η = 0.", "By Löwdin's projections in the DFT code, Ir's d orbitals hold 8.24 electrons, and dxy + dx²−y² − (dxz + dyz)/2 − dz² is −0.12, with z along the axis of Vzz. These counts move charge from anions to cations, so they compare only between sites with like neighbours, and to about 0.03 electron. A positive imbalance makes Vzz more positive, but uneven p orbitals, which aren't counted, often outweigh it.", "The isomer shift is against Ir metal, from the density at the nucleus by a straight line that is fitted to the measured shifts of 7 sites. So few sites make the known error itself unsure, and five of them are complex ions, which we calculated in salts of our own choice."]}, "run_times": {"this_property": ["r²SCAN single point with electric field gradients (10 atoms, 2,352 k-points): 3.1 min on 4 vCPUs (Intel Xeon).", "r²SCAN single point with electric field gradients on a coarser k-mesh as a check (10 atoms, 1,176 k-points): 68 s on 4 vCPUs (Intel Xeon).", "r²SCAN single point (10 atoms, 484 k-points): 25 s on 4 vCPUs (AMD EPYC).", "Together these used 19 vCPU-minutes."]}}